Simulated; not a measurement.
{"formula": "SbO(AsO4)", "space_group": "C2/c", "property": "effective masses", "method": {"name": "r²SCAN without spin–orbit coupling or phonons, as the bare bands' conductivity masses, averaged over each edge's carriers at 300 K", "program": "The DFT code and BoltzTraP2 26.3.1", "known_error": "We have no test on bands as narrow as its holes', whose masses depend strongly on the functional, and whose real carriers often hop as small polarons, while in our tests the electrons' masses of 12 semiconductors were 8% off HSE06's."}, "notes": ["A carrier's mass is the harmonic mean over directions.", "The distance to the next band is the least at one k-point, among the states within 0.1 eV of the edge.", "The remaining notes are on the crystal's structure and ground state.", "The gap in r²SCAN is typically 20 to 30% too narrow, by our tests."], "values": {"electron_mass_mₑ": 0.45, "electron_masses_by_direction_mₑ": {"normal to the ab plane": 0.41, "along b": 0.45, "along a": 0.49}, "electron_density_of_states_mass_mₑ": 0.44, "effective_density_of_conduction_states_at_300_K_per_cm3": 7.3e+18, "conduction_bottom_at": "Γ", "distance_to_the_next_conduction_band_eV": 2.36, "hole_mass_mₑ": 4.5, "hole_masses_by_direction_mₑ": {"at 6° from the normal to the ab plane": 2.4, "at 6° from a": 6.5, "along b": 10}, "hole_density_of_states_mass_mₑ": 6.2, "effective_density_of_valence_states_at_300_K_per_cm3": 3.9e+20, "valence_top_at": "Γ", "distance_to_the_next_valence_band_eV": 0.1}, "structure": {"cell": {"a": 6.75, "b": 8.569, "c": 7.14, "beta": 114.5}, "sites": [["Sb", "4a", 0, 0, 0], ["As", "4e", 0, 0.3209, 0.25], ["O", "4e", 0, 0.9178, 0.25], ["O", "8f", 0.1112, 0.2089, 0.1239], ["O", "8f", 0.1908, 0.4342, 0.4252]], "relaxed_in": "r²SCAN", "starting_structure": "a calculated one from the Open Quantum Materials Database"}, "ground_state": {"method": "r²SCAN", "program": "dft", "energy_above_hull_meV_per_atom": 9, "magnetic_order": "none"}, "notes_on_the_results": {"notes": ["The remaining notes are on the crystal's structure and ground state.", "The crystal lies 9 meV per atom above another structure of this formula, one from the Materials Project in space group P2_12_12_1."]}, "run_times": {"this_property": ["r²SCAN single point with band energies, 5 runs (14 atoms, 48 k-points): from 8 s (bands at 86 k-points) to 15 s (bands at 320 k-points) on 16 vCPUs (AMD EPYC), summing to 59 s.", "BoltzTraP2, band interpolation and Boltzmann transport (14 atoms, 5 bands, 472 irreducible k-points): 7 s on 4 vCPUs (AMD EPYC).", "Together these used 16 vCPU-minutes."]}}